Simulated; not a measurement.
{"formula": "CaLa2MnO6", "space_group": "R-3", "property": "magnetocrystalline anisotropy and orbital moments", "method": {"name": "r²SCAN with spin–orbit coupling, in the projected form, by second variation", "program": "dft", "known_error": "On insulators with first-row d³ or high-spin d⁵ ions in our tests, it missed the measured anisotropy by up to 0.35 meV per magnetic atom. On eight of those in the DFT code, second variation missed by up to 0.13 meV, which was half of that crystal's measured value, and gave the wrong sign for one with a tiny anisotropy. r²SCAN has no unique form for spins that can tilt. On 60 random magnets with small cells, in the DFT code but with older PAW data and coarser k-meshes, the spin–orbit part in its multicollinear form, which we trust less, differed from the projected form's by a median of 21%, and had the other sign for 6. In the projected form, second variation came within 10% of self-consistent runs for 56 of the 58 of those that had both."}, "notes": ["These values belong to the calculated collinear order, which may well not be the real one, and another order would have others.", "Spin–orbit coupling is added to the collinear state by second variation. In r²SCAN the spin moments within atomic spheres are Mn ±2.51 μB. This calculation leaves out the U, so its moments and gap differ from the ground state's. Without spin–orbit coupling, and on a rough k-mesh, the gap is about 3.1 eV.", "The anisotropy is for 0 K, and includes the dipolar energy. We haven't tested the orbital moments against measurements.", "The remaining notes are on the crystal's structure and ground state.", "In our tests on oxides, the gap in r²SCAN with a U missed measured ones by 0.5 eV on average, and was about as often too wide as too narrow.", "r²SCAN+U can choose the wrong magnetic order, or give one to a crystal that really has none."], "caution": "Some of these results are doubtful; see the notes after them.", "values": {"anisotropy_constant_MJ_per_m3": 0.048, "anisotropy_energy_meV_per_magnetic_atom": 0.039, "easy_axis": "[−0.13 0.23 1]", "hard_axis": "[−0.69 1 −0.08]", "direction_is_clear_of_the_known_error": false, "orbital_moments_μB": {"spins along [−0.13 0.23 1]": {"Mn": -0.016}, "spins along [1 0.88 0]": {"Mn": -0.014}}}, "structure": {"cell": {"a": 5.783, "c": 13.513}, "sites": [["Ca", "3a", 0, 0, 0], ["La", "6c", 0, 0, 0.2577], ["Mn", "3b", 0, 0, 0.5], ["O", "18f", 0.0385, 0.4309, 0.2478]], "relaxed_in": "r²SCAN+U (U = 1.7 eV on Mn)", "starting_structure": "a calculated one from the Materials Project"}, "ground_state": {"method": "r²SCAN+U", "program": "dft", "energy_above_hull_meV_per_atom": 13, "magnetic_order": "antiferromagnetic"}, "notes_on_the_results": {"notes": ["In the calculated order, spins are opposed in 2/3 of the Mn–Mn pairs at 5.61 Å and in 2/3 at 5.78 Å. The real crystal's pattern can be another.", "The easiest direction comes out as [−0.13 0.23 1]. Spins along [1 0.88 0] cost 0.0387 meV per magnetic atom more, and along [−0.69 1 −0.08], the hardest, 0.0426. The barrier between the first two is K = 0.048 MJ/m³. K is less than semilocal functionals usually miss by in an insulator, so which direction is easier isn't settled. The order has less symmetry than the crystal, and this is for the domain whose spins are reversed by the shortest step along [211] and kept by that along [1 −1 −1].", "In meV per magnetic atom, the energy along [1 0.88 0] less that along [−0.13 0.23 1] is made of +0.041 from spin–orbit coupling in second variation and −0.002 from the dipolar fields between the atoms (without a sample's shape). Half the change in each element's spin–orbit energy is Ca +0.000, La +0.012, Mn +0.028, O +0.000. That splits what two elements cause together equally between them, and would add up to the first part if second order were exact.", "Orbital moments are means over a site's atoms, projected on orthogonalised (Löwdin) atomic orbitals, in second variation, and positive where parallel to the atom's spin.", "The dipolar part is summed over the spin density of the run without spin–orbit coupling. It leaves out each atom's field on itself, taking an atom to be all the points that lie nearest to it.", "In its projected form, r²SCAN sees the spin density only along the direction that is being tested, so a tilt of the spins away from that direction has no exchange field.", "The finest k-mesh has 256 points, with a smearing of 0.05 eV. The directions are compared by their free energies at that smearing. The PAW data and the cutoff, of 594 eV, are the defaults of the DFT code.", "The remaining notes are on the crystal's structure and ground state.", "The crystal lies 13 meV per atom above another structure of this formula, one from our own calculations in space group P2_1/c."]}, "run_times": {"this_property": ["r²SCAN single point (20 atoms, 32 k-points, spin-polarised): 25 s on 4 vCPUs (Intel Xeon).", "NumPy and SciPy, dipolar sum over the spin density: 11 s on 4 vCPUs (Intel Xeon).", "r²SCAN single point with force-theorem magnetic anisotropy, continued from the converged state, 2 runs (20 atoms, 32 k-points, spin-polarised): 86 s and 5.7 min (256-point k-mesh for the non-self-consistent bands) on 4 vCPUs (Intel Xeon).", "Together these used 31 vCPU-minutes."]}}